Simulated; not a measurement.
{"formula": "Sc2Zr2Ir3", "space_group": "R-3m", "property": "relaxed structure and formation energy", "method": {"name": "r²SCAN", "program": "dft", "known_error": "On alloys and other crystals with few anions or none in our tests, it missed measured formation enthalpies by 0.05 eV per atom and volumes by 1.5% on average. Its competing phases and elements may have used any of our builds. Put on one zero, their energies agreed within 0.13 meV per atom in nine of ten, but about one magnetic run in fifty ended in another state."}, "notes": ["A learned potential took the relaxation's first steps, and DFT finished it. No distortion of lower symmetry was looked for, except any that an order of spins or orbitals brings, so the crystal may be unstable against one.", "The values with spin–orbit coupling rest on a further run, with no atom moved. All the others leave it out.", "The hull is built from a list of measured and predicted phases of these elements, in the same method. Most of those were relaxed by a learned potential and then loosely by DFT, which in a few left the potential's cell as it was.", "In our tests the cohesive energies of 22 transition metals missed by 0.4 eV per atom on average, and a compound carries its elements' errors in proportion.", "The states at the Fermi level are averaged over about 0.1 eV.", "A label such as Ir1 counts that element's sites, in the structure's order.", "The formation energy is relative to hcp Sc (ferromagnetic in r²SCAN, unlike the real metal; the moments lower that metal by about 40 meV per Sc atom), ω-Zr (lower in r²SCAN than its usual form) and fcc Ir.", "Our list of phases has no other structure of this formula, so none was compared."], "structure": {"cell": {"a": 4.574, "c": 22.325}, "sites": [["Sc", "6c", 0, 0, 0.1294], ["Zr", "6c", 0, 0, 0.3802], ["Ir", "3a", 0, 0, 0], ["Ir", "6c", 0, 0, 0.2536]], "relaxed_in": "r²SCAN", "before_relaxation": {"source": "a calculated one from the Alexandria database", "space_group": "R-3m", "cell": {"a": 4.599, "c": 22.364}, "sites": [["Sc", "6c", 0, 0, 0.1294], ["Zr", "6c", 0, 0, 0.3803], ["Ir", "3a", 0, 0, 0], ["Ir", "6c", 0, 0, 0.2532]]}}, "values": {"formation_energy_eV_per_atom": -0.97, "energy_above_hull_meV_per_atom": 0, "cohesive_energy_eV_per_atom": 6.8, "band_gap_eV": 0.0, "states_at_fermi_level_per_eV_per_atom": 0.38, "unenhanced_sommerfeld_coefficient_mJ_per_K2_per_mol_of_atoms": 0.89, "density_g_per_cm3": 10.46, "volume_Å3_per_atom": 19.26, "magnetic_order": "none", "formation_energy_with_spin_orbit_eV_per_atom": -0.965, "band_gap_with_spin_orbit_eV": 0.0, "states_at_fermi_level_with_spin_orbit_per_eV_per_atom": 0.36, "dimensions_of_bonding": 3, "is_polar": false, "nearest_neighbours_Å": {"Zr–Ir": 2.74, "Sc–Ir": 2.77}, "neighbours": {"Sc": "5 Ir (1 at 2.77, 3 at 2.86 and 1 at 2.89 Å), 3 Sc at 3.12 Å and 3 Zr at 3.22 Å", "Zr": "7 Ir (3 at 2.74, 1 at 2.83 and 3 at 2.84 Å), 3 Sc at 3.22 Å and 3 Zr at 3.37 Å", "Ir1": "6 Zr at 2.84 Å, 2 Sc at 2.89 Å and 6 Ir at 3.18 Å", "Ir2": "4 Zr (3 at 2.74 and 1 at 2.83 Å), 4 Sc (1 at 2.77 and 3 at 2.86 Å) and 3 Ir at 3.18 Å"}, "lowest_mixture_of_other_formulas": [{"formula": "ScIr", "space_group": "Pm-3m", "share_of_atoms": 0.571, "formation_energy_eV_per_atom": -1.122, "structure_is_from": "the Materials Project"}, {"formula": "Zr2Ir", "space_group": "Pnma", "share_of_atoms": 0.429, "formation_energy_eV_per_atom": -0.765, "structure_is_from": "Alexandria"}], "energy_above_that_mixture_meV_per_atom": -1}, "notes_on_the_results": {"notes": ["The relaxed crystal is itself among the listed phases, one from Alexandria.", "No lower state came from starting with parallel spins."]}, "run_times": {"relaxation_and_ground_state": ["The learned potential PET-MAD, first guess at the structure, which DFT may not use (7 atoms): 12 s on 4 vCPUs (Intel Xeon).", "r²SCAN single point, 5 runs (7 atoms): from 6 s (256 k-points, light settings) to 16 s (864 k-points) on 4 vCPUs (AMD EPYC), summing to 52 s.", "r²SCAN relaxation (7 atoms, 256 k-points, 6 steps): 13 s on 4 vCPUs (AMD EPYC).", "r²SCAN relaxation (7 atoms, 864 k-points, 5 steps): 12 s on 16 vCPUs (AMD EPYC).", "r²SCAN single point with band energies (7 atoms, 392 k-points, bands at 168 k-points): 17 s on 4 vCPUs (AMD EPYC).", "r²SCAN single point with density of states (7 atoms, 196 k-points, 1,568-point k-mesh for the density of states): 11 s on 4 vCPUs (AMD EPYC).", "r²SCAN+SOC single point with density of states (7 atoms, 196 k-points, 1,568-point k-mesh for the density of states): 16 s on 16 vCPUs (AMD EPYC).", "Together these used 14 vCPU-minutes."]}}